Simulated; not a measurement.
{"formula": "Zn3(BO3)(PO4)", "space_group": "P-6", "property": "relaxed structure and formation energy", "method": {"name": "r²SCAN", "program": "dft", "known_error": "On oxides and halides in our tests, it missed measured formation enthalpies by 0.07 eV per atom and volumes by 1% on average. Its competing phases and elements may have used any of our builds. Put on one zero, their energies agreed within 0.13 meV per atom in nine of ten, but about one magnetic run in fifty ended in another state."}, "notes": ["A learned potential took the relaxation's first steps, and DFT finished it. No distortion of lower symmetry was looked for, except any that an order of spins or orbitals brings, so the crystal may be unstable against one.", "The hull is built from a list of measured and predicted phases of these elements, in the same method. Most of those were relaxed by a learned potential and then loosely by DFT, which in a few left the potential's cell as it was.", "A label such as Zn1 counts that element's sites, in the structure's order.", "The gap in r²SCAN is typically 20 to 30% too narrow, by our tests."], "values": {"formation_energy_eV_per_atom": -2.116, "energy_above_hull_meV_per_atom": 4, "cohesive_energy_eV_per_atom": 4.94, "band_gap_eV": 3.82, "gap_is_direct": false, "least_direct_gap_eV": 3.92, "density_g_per_cm3": 4.35, "volume_Å3_per_atom": 11.13, "magnetic_order": "none", "dimensions_of_bonding": 3, "is_polar": false, "nearest_neighbours_Å": {"B–O": 1.37, "P–O": 1.53, "Zn–O": 1.91}, "neighbours": {"Zn1": "5 O (3 at 1.95, 1 at 2.18 and 1 at 2.33 Å) [distorted ZnO₅ trigonal bipyramid]", "Zn2": "5 O (1 at 1.99, 1 at 2.02 and 3 at 2.06 Å) [distorted ZnO₅ trigonal bipyramid]", "Zn3": "5 O (4 at 1.91 to 2.08 and 1 at 2.62 Å) [1 more O at 2.85 Å]", "B1, B2 and B3": "3 O at 1.37 to 1.38 Å", "P1 and P2": "4 O at 1.53 to 1.55 Å", "O1, O2, O3, O4 and O8": "1 P at 1.53 to 1.55 Å and 2 Zn at 1.99 to 2.18 Å", "O5": "1 P at 1.54 Å and 2 Zn at 1.92 and 2.33 Å", "O6 and O9": "1 B at 1.37 to 1.38 Å and 2 Zn at 1.91 to 2.02 Å", "O7": "1 B at 1.38 Å and 3 Zn (1 at 1.95, 1 at 2.06 and 1 at 2.62 Å)"}, "shortest_distances_of_other_pairs_Å": {"Zn–B": 2.79, "Zn–Zn": 2.98}, "lowest_mixture_of_other_formulas": [{"formula": "Zn3(PO4)2", "space_group": "C2/c", "share_of_atoms": 0.542, "formation_energy_eV_per_atom": -2.133, "structure_is_from": "the Materials Project"}, {"formula": "Zn4B6O13", "space_group": "I-43m", "share_of_atoms": 0.319, "formation_energy_eV_per_atom": -2.308, "structure_is_from": "the Materials Project"}, {"formula": "ZnO", "space_group": "P6_3mc", "share_of_atoms": 0.139, "formation_energy_eV_per_atom": -1.636, "structure_is_from": "the Materials Project"}], "energy_above_that_mixture_meV_per_atom": 4}, "measured": ["Measured at 294 K: a = 8.462 Å and c = 13.069 Å (Zhang et al., Acta Crystallographica E, 2010; COD 2228901). The relaxed volume is 1.2% smaller. In the measured cell, the relaxed fractional coordinates put every atom within 0.04 Å of its measured place.", "Measured: density 4.33 g/cm³ (β, hexagonal, experimental).", "Measured: density 4.301 g/cm³ (β, hexagonal, calculated from X-ray cell).", "Measured: density 4.34 g/cm³ (β, hexagonal, calculated from X-ray cell).", "Measured: volume 11.26 Å³/atom (294 K, diffraction)."], "structure": {"cell": {"a": 8.431, "c": 13.012}, "sites": [["Zn", "6l", 0.0015, 0.3388, 0.2443], ["Zn", "6l", 0.0217, 0.6952, 0.1175], ["Zn", "6l", 0.3502, 0.3466, 0.3857], ["B", "2g", 0, 0, 0.2151], ["B", "2h", "1/3", "2/3", 0.2238], ["B", "2i", "2/3", "1/3", 0.3063], ["P", "3j", 0.371, 0.0226, 0], ["P", "3k", 0.0205, 0.3217, 0.5], ["O", "3j", 0.1751, 0.3807, 0], ["O", "3j", 0.3053, 0.1623, 0], ["O", "3k", 0.066, 0.5235, 0.5], ["O", "3k", 0.373, 0.1874, 0.5], ["O", "6l", 0.0999, 0.2866, 0.4015], ["O", "6l", 0.1884, 0.1105, 0.214], ["O", "6l", 0.2144, 0.7338, 0.2264], ["O", "6l", 0.4828, 0.0497, 0.0987], ["O", "6l", 0.5659, 0.4204, 0.3053]], "relaxed_in": "r²SCAN", "before_relaxation": {"source": "a measured one from the Crystallography Open Database", "space_group": "P-6", "cell": {"a": 8.462, "c": 13.069}, "sites": [["Zn", "6l", 0.0021, 0.3397, 0.2456], ["Zn", "6l", 0.0198, 0.6933, 0.1177], ["Zn", "6l", 0.3486, 0.3442, 0.385], ["B", "2g", 0, 0, 0.218], ["B", "2h", "1/3", "2/3", 0.2249], ["B", "2i", "2/3", "1/3", 0.3052], ["P", "3j", 0.3691, 0.0213, 0], ["P", "3k", 0.0196, 0.323, 0.5], ["O", "3j", 0.1736, 0.3773, 0], ["O", "3j", 0.3074, 0.1631, 0], ["O", "3k", 0.0649, 0.5236, 0.5], ["O", "3k", 0.3725, 0.1868, 0.5], ["O", "6l", 0.0991, 0.2871, 0.4017], ["O", "6l", 0.1884, 0.1106, 0.2154], ["O", "6l", 0.2139, 0.7325, 0.2276], ["O", "6l", 0.4807, 0.0477, 0.0981], ["O", "6l", 0.5641, 0.4186, 0.3035]]}}, "notes_on_the_results": {"notes": ["Through its 5 O, Zn1 shares an edge with 1 Zn, and corners with 4 Zn (Zn–O–Zn 101 to 115°), 3 B and 2 P. Through its 5 O, Zn2 shares an edge with 1 Zn, and corners with 4 Zn (Zn–O–Zn 96 to 115°), 2 B and 3 P. Through its 5 O, Zn3 shares edges with 2 Zn, and corners with 2 Zn (Zn–O–Zn 96 to 113°), 2 B and 3 P. Through their 3 O, B1 and B3 each share corners with 6 Zn. Through its 3 O, B2 shares corners with 9 Zn. Through its 4 O, each P shares corners with 8 Zn.", "The formation energy is relative to hcp Zn, α-rhombohedral B, black P (measured enthalpies usually start from red P or else from white P, which lies higher) and O₂ molecules.", "Another structure of this formula, a measured one (COD 7209474) in space group Cm, lies 1 meV per atom above the crystal, which counts as a tie, and its volume is about 2% smaller.", "The relaxed crystal is itself among the listed phases, one from the Materials Project, and the Materials Project or the COD lists a sample in its space group.", "No moments survive from a start with parallel spins.", "The band gap is indirect, from K to Γ. The least direct gap lies at Γ."]}, "run_times": {"relaxation_and_ground_state": ["The learned potential PET-MAD, first guess at the structure, which DFT may not use (72 atoms): 26 s on 4 vCPUs (AMD EPYC).", "r²SCAN single point, 2 runs (72 atoms): 23 s (18 k-points, spin-polarised) and 23 s (75 k-points) on 16 vCPUs (AMD EPYC).", "r²SCAN relaxation (72 atoms, 18 k-points, 5 steps): 28 s on 16 vCPUs (AMD EPYC).", "r²SCAN single point with band energies, 2 runs (72 atoms, 18 k-points): 29 s (bands at 18 k-points) and 32 s (bands at 36 k-points) on 16 vCPUs (AMD EPYC).", "Together these used 38 vCPU-minutes."]}}